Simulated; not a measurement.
{"property": "formation energy and charge levels of a defect in a 2D semiconductor or insulator", "host": "monolayer WSe₂ (2H)", "formula": "WSe2", "defect": "an interstitial of Si inside the layer", "symbol": "Si_i", "series": ["Interstitials in monolayer WSe₂, with what is put in changing", "Monolayers with Si as an interstitial, with the host changing"], "method": "Plane-wave PAW DFT in our DFT code, on a free-standing monolayer that repeats only in its plane, with no symmetry and no vibrations. r²SCAN+rVV10 made 102 rough relaxations in a cell of 48 sites at one k-point, from different sites, remade bonds, random moves and net spins, and from the lowest neutral shapes among 120 relaxations in the learned potential PET-MAD and in another. r²SCAN+rVV10 relaxed the lowest few at each charge in the main cell of 108 sites at Γ, and HSE06, which has no dispersion here, relaxed the lowest few of those, and each charge's shape at the next. r²SCAN+rVV10 also tried HSE06's lowest. rev-vdW-DF2 relaxed only r²SCAN+rVV10's lowest, or failing that HSE06's. Each of these three functionals has its own lattice, which is held. Forces were brought under 0.025 eV/Å. The charges from −2 to +2 were tried. The screened hybrid is a single point on HSE06's structure. It is r²SCAN with a share of exact exchange that follows the sheet's calculated screening, from 6% at short range to 100% at long range. Spin–orbit coupling is only in the values that name it, which are single points with any moment along the normal. Each listed charge's lowest state in the main cell was tested by our DFT code's search for lower electronic states. A charged cell is corrected to a lone defect by our own form of the dielectric-slab correction (after Komsa and others, Phys. Rev. X 4, 031044), with r²SCAN+rVV10's static polarisabilities and the far atoms' potentials.", "lab_check_and_known_error": "This kind missed its lab check for levels, sites and ionisation energies, and passed it for the type of doping. The levels were measured by tunnelling in Mo and W dichalcogenides on substrates, while these sheets are free, and are themselves uncertain by 0.1 to 0.35 eV. With spin–orbit shifts added, HSE06's one-electron levels missed 21 measured depths by 0.30 eV on average (14% of the gap, against a mark of 10%), mostly by being shallower, and ordered 87% of clearly different pairs rightly. Its charge transition levels missed 12 by 0.29 eV (15%), the screened hybrid's by 0.27 (14%), and both ordered only 55% rightly. HSE06 had the measured type of doping in 24 of 26 cases, and the site, shape or spin in 10 of 14, some of them measured on thicker crystals, and two hosts' ionisation energies missed by 3% on average. Before doubtful measurements were set aside those were 25 of 29, 10 of 15 and, for three hosts, 6%. No formation energy was checked against a measurement. In r²SCAN+rVV10, and mostly in Mo and W dichalcogenides, a cell about twice as large moved formation energies and levels by 0.02 eV on average (under 1% of the mean energy or gap), though a shallow carrier's can move by 0.2. In that functional VASP repeated 49 formation energies to 0.02 eV on average (0.7% of their mean size), and 99 levels to under 0.01 eV (0.3% of the gap). In 59 cases from across this kind, a search with three times the starts found an HSE06 state that was over 0.1 eV lower (4% of a typical gap) at 10 of 195 charges, by up to 0.85 eV, though at none in a Mo or W dichalcogenide.", "definitions": "A defect counts as named while its guests stay near their sites and no other atom leaves its own by most of a bond. Other defects of the same atoms, such as swaps, weren't searched in full. Charge transition levels are thermodynamic, between the lowest shapes and spins found at each charge, and include the weakly screened energy of charging a sheet in vacuum. Of the band gaps, only the screened hybrid's and G₀W₀'s have that energy too, so a level just beyond another method's edge (a negative depth) can be inside a free sheet's gap. The screened hybrid's depths can be a few tenths of an eV too large, as its gap is mostly wider than G₀W₀'s and lacks spin–orbit coupling. A substrate or a dielectric would narrow the gap, and make donors and acceptors shallower. A carrier spreads over the cell if its mean weight on the outer half of the atoms is over 60% of that on all. A charge that is only such a carrier isn't counted, and a method that doesn't hold a charge has no value for its levels. A defect that is positive at mid-gap acts as a donor, and one that is negative as an acceptor, while a neutral one may still be a deep trap. There two charges are given where a level lies within 0.1 eV, and a neutral defect's spread carrier counts as given up. The screening length is 2π times the in-plane polarisability. One-electron levels are Kohn–Sham eigenvalues above that method's valence band, aligned by the far atoms with no charge correction. They're among the ten bands on either side of the last filled one, less those that spread over the cell. Without spin or spin–orbit coupling each holds two electrons. HSE06's solid reservoirs have r²SCAN+rVV10's cells, which are scaled to its own minimum unless they hold layers, chains or molecules. In a limit that is rich in one of the host's elements, the monolayer sets the other's, and no further compound is considered. A method in which the monolayer is unstable against its elements has no such limits. Heights count from the bent sheet, and nearest atoms are in Å from the defect's middle, with z along the normal. Moments are Hirshfeld's. A small v is a vacancy.", "notes": ["In HSE06 and r²SCAN+rVV10 neutral Si_i is metastable, since the same atoms are lower as another defect, which is described at the end. No barrier between them was calculated, and no other neutral value is of that form.", "In r²SCAN+rVV10 the level to the charge +2 lies well inside the valence band, and isn't listed.", "At the charge -2, HSE06 didn't hold a further electron at the defect.", "This interstitial is highly metastable, and pushes one of the host's atoms off its site at only some charges. Each form is the lowest that stayed inside the sheet, so its levels and its stable and mid-gap charges may join different centres, and depend on which forms count."], "host_values": {"lattice_constants_Å": {"HSE06": [3.287], "r²SCAN+rVV10": [3.299], "rev-vdW-DF2": [3.304]}, "bonds_in_HSE06_Å": {"W–Se": [2.52]}, "band_gap_eV": {"HSE06": 2.08, "screened hybrid": 2.58, "r²SCAN+rVV10": 1.7, "rev-vdW-DF2": 1.6, "r²SCAN+rVV10 with spin–orbit coupling": 1.41, "G₀W₀ from r²SCAN, on HSE06's structure": 2.35}, "valence_band_from_the_vacuum_eV": {"HSE06": -5.47, "screened hybrid": -5.77, "r²SCAN+rVV10": -5.34, "rev-vdW-DF2": -5.31, "r²SCAN+rVV10 with spin–orbit coupling": -5.09}, "static_screening_length_in_r²SCAN+rVV10_Å": 44.1, "formation_energy_eV_per_formula_unit": {"HSE06": -1.94, "r²SCAN+rVV10": -1.62, "rev-vdW-DF2": -1.48}}, "formation_energy_when_neutral_eV": {"caution": "Some of these results are doubtful; see the notes after them.", "from diamond-structure Si": {"HSE06": 3.75, "r²SCAN+rVV10": 3.82, "rev-vdW-DF2": 3.76}, "notes_on_the_results": {"caution": ["At the charge 0 the same atoms were 1.3 eV lower as another defect, in HSE06, which isn't counted."]}}, "energy_released_as_the_free_neutral_atom_joins_the_sheet_eV": {"HSE06": 0.83, "r²SCAN+rVV10": 0.98, "rev-vdW-DF2": 0.86}, "charge_with_the_Fermi_level_at_mid_gap": {"HSE06": "0", "screened hybrid": "0", "r²SCAN+rVV10": "0", "rev-vdW-DF2": "0"}, "charges_stable_within_the_gap": {"HSE06": [0], "screened hybrid": [1, 0]}, "charge_transition_levels": [{"transition": "(+1/0)", "caution": "Some of these results are doubtful; see the notes after them.", "from_the_vacuum_eV": {"HSE06": -5.52, "screened hybrid": -5.5, "r²SCAN+rVV10": -5.42, "rev-vdW-DF2": -5.48, "r²SCAN+rVV10 with spin–orbit coupling": -5.33}, "above_the_valence_band_eV": {"HSE06": -0.04, "screened hybrid": 0.27, "r²SCAN+rVV10": -0.08, "rev-vdW-DF2": -0.16, "r²SCAN+rVV10 with spin–orbit coupling": -0.24}, "below_the_conduction_band_eV": {"HSE06": 2.12, "screened hybrid": 2.31, "r²SCAN+rVV10": 1.78, "rev-vdW-DF2": 1.76, "r²SCAN+rVV10 with spin–orbit coupling": 1.65}, "notes_on_the_results": {"caution": ["At the charge 0 the same atoms were 1.3 eV lower as another defect, in HSE06, which isn't counted."]}}, {"transition": "(0/-1)", "caution": "Some of these results are doubtful; see the notes after them.", "from_the_vacuum_eV": {"HSE06": -3.06, "screened hybrid": -3.11, "r²SCAN+rVV10": -3.23, "rev-vdW-DF2": -3.33, "r²SCAN+rVV10 with spin–orbit coupling": -3.3}, "above_the_valence_band_eV": {"HSE06": 2.42, "screened hybrid": 2.65, "r²SCAN+rVV10": 2.11, "rev-vdW-DF2": 1.98, "r²SCAN+rVV10 with spin–orbit coupling": 1.79}, "below_the_conduction_band_eV": {"HSE06": -0.34, "screened hybrid": -0.08, "r²SCAN+rVV10": -0.41, "rev-vdW-DF2": -0.38, "r²SCAN+rVV10 with spin–orbit coupling": -0.38}, "notes_on_the_results": {"caution": ["At the charge -1 the carrier is lower when spread over the cell in HSE06 and r²SCAN+rVV10, where a higher state that holds it is counted. At the charge 0 the same atoms were 1.3 eV lower as another defect, in HSE06, which isn't counted. At the charge -1 the same atoms were 2.9 eV lower as another defect, in r²SCAN+rVV10's rough search, which isn't counted."]}}], "agreement_of_the_methods": "HSE06, r²SCAN+rVV10 and rev-vdW-DF2 agree on the sign of the formation energy from the elements, and span 0.07 eV, or 2% of the largest. HSE06, screened hybrid, r²SCAN+rVV10 and rev-vdW-DF2 agree on its charge at mid-gap. From the vacuum, the 4 functionals' (+1/0) levels span 0.10 eV, or 5% of HSE06's gap. From the vacuum, the 4 functionals' (0/-1) levels span 0.27 eV, or 13% of HSE06's gap.", "states": [{"charge": 1, "method": "HSE06", "net_spin_μB": 1, "structure": "One W lies in the sheet's middle plane, in a hollow, with 1 Si at 2.36 Å, 6 Se at 2.51 (×2), 2.56 (×2) and 2.65 (×2) Å and 4 W at 2.52 (×2), 3.75 and 3.78 Å. One Si lies 0.94 Å sideways from a site of W, with 4 Se at 2.29 (×2) and 2.75 (×2) Å and 4 W at 2.36, 2.52, 2.88 and 3.20 Å. From it, that site's other neighbours are 2 Se at 3.45 Å.", "largest_moments_μB": ["W 0.42", "W 0.33"], "Bader_charges_e": ["W +0.94", "Si +1.01"], "one_electron_levels_in_the_gap_eV": {"HSE06": ["0.08: up, filled, 69% on W, 30% on Se", "1.70: up, empty, 65% on W, 34% on Se", "1.92: up, empty, 70% on W, 28% on Se", "2.01: up, empty, 68% on W, 30% on Se", "1.03: down, empty, 67% on W, 31% on Se", "1.81: down, empty, 69% on W, 30% on Se", "2.03: down, empty, 66% on W, 32% on Se"], "r²SCAN+rVV10 with spin–orbit coupling": ["0.44: empty", "1.12: empty", "1.18: empty", "1.31: empty", "1.36 (×2): empty", "1.40 (×2): empty"]}, "charge_correction_eV": 0.75, "nearest_atoms": ["W -0.83 0.84 0.00", "Si 0.83 -0.84 0.00", "Se 2.32 -1.01 1.72", "Se 2.32 -1.01 -1.73", "Se 0.51 2.17 1.66", "Se 0.51 2.17 -1.66", "W -1.09 3.35 0.00", "W 2.20 -2.96 0.00", "W -3.13 -0.21 0.00", "Se -1.33 -1.01 1.69", "Se -1.33 -1.01 -1.69", "Se -2.68 1.89 1.59", "Se -2.68 1.89 -1.59", "W -1.14 -2.93 0.00", "W 3.92 0.00 0.00", "W 2.19 3.05 0.00", "Se 0.51 -3.84 -1.68", "Se 0.51 -3.84 1.68"], "next_states_found": [{"higher_by_eV": {"HSE06": 0.21}, "net_spin_μB": 1, "structure": "One Si lies in the sheet's middle plane, in a hollow, with 3 W at 2.25 and 2.31 (×2) Å and 6 Se at 2.49 (×4) and 2.67 (×2) Å."}]}, {"charge": 0, "method": "HSE06", "net_spin_μB": 0, "structure": "One Si lies in the sheet's middle plane, in a hollow, with 3 W at 2.29 Å and 6 Se at 2.54 Å.", "Bader_charges_e": ["Si +1.86"], "one_electron_levels_in_the_gap_eV": {"HSE06": [], "r²SCAN+rVV10 with spin–orbit coupling": []}, "nearest_atoms": ["Si 0.00 0.00 0.00", "W 1.98 -1.14 0.00", "W 0.00 2.29 0.00", "W -1.98 -1.14 0.00", "Se -1.69 0.98 1.62", "Se -1.69 0.98 -1.63", "Se 1.69 0.98 1.62", "Se 1.69 0.98 -1.63", "Se 0.00 -1.96 -1.62", "Se 0.00 -1.96 1.62", "W 3.34 1.93 0.00", "W -3.34 1.93 0.00", "W 0.00 -3.86 0.00"], "next_states_found": [{"higher_by_eV": {"HSE06": 0.44}, "net_spin_μB": 0, "structure": "One W lies in the sheet's middle plane, in a hollow, with 1 Si at 2.36 Å, 6 Se at 2.51 (×2), 2.55 (×2) and 2.66 (×2) Å and 4 W at 2.52 (×2) and 3.76 (×2) Å. One Si lies 0.90 Å sideways from a site of W, with 2 Se at 2.25 Å and 4 W at 2.36, 2.53, 3.03 and 3.08 Å. From it, that site's other neighbours are 4 Se at 2.84 (×2) and 3.34 (×2) Å."}, {"higher_by_eV": {"HSE06": 0.44}, "net_spin_μB": 0, "structure": "One W lies in the sheet's middle plane, in a hollow, with 1 Si at 2.38 Å, 6 Se at 2.52 (×4) and 2.68 (×2) Å and 4 W at 2.53 (×2) and 3.75 (×2) Å. One Si lies 0.87 Å sideways from a site of W, with 2 Se at 2.24 Å and 3 W at 2.38 and 2.67 (×2) Å. From it, that site's other neighbours are 4 Se at 3.12 Å."}]}, {"charge": -1, "method": "HSE06", "net_spin_μB": 1, "structure": "One W lies in the sheet's middle plane, in a hollow, with 1 Si at 2.38 Å, 6 Se at 2.52 (×4) and 2.65 (×2) Å and 4 W at 2.55 (×2) and 3.76 (×2) Å. One Si lies 0.86 Å sideways from a site of W, with 2 Se at 2.24 Å and 3 W at 2.38 and 2.66 (×2) Å. From it, that site's other neighbours are 4 Se at 3.13 Å.", "largest_moments_μB": ["W 0.46", "W 0.14"], "Bader_charges_e": ["W +0.97", "Si +1.12"], "one_electron_levels_in_the_gap_eV": {"HSE06": ["0.18: up, filled, 58% on W, 36% on Se, 6% on Si", "1.41: up, filled, 71% on W, 28% on Se", "2.05: up, empty, 63% on W, 35% on Se", "0.21: down, filled, 58% on W, 36% on Se, 6% on Si", "2.03: down, empty, 56% on W, 41% on Se"], "r²SCAN+rVV10 with spin–orbit coupling": ["0.10 (×2): filled", "1.15: filled", "1.37: empty"]}, "charge_correction_eV": 0.72, "nearest_atoms": ["W -1.03 0.60 0.00", "Si 1.03 -0.60 0.00", "Se 2.14 -1.24 1.84", "Se 2.15 -1.24 -1.84", "Se 0.30 1.96 -1.66", "Se 0.30 1.96 1.65", "Se -1.54 -1.23 1.65", "Se -1.54 -1.23 -1.66", "W -1.31 3.13 0.00", "W -3.37 -0.43 0.00", "Se -2.87 1.66 -1.58", "Se -2.87 1.66 1.58", "W 1.99 -3.08 0.00", "W 3.66 -0.18 0.00", "W 2.01 2.81 0.00", "W -1.42 -3.14 0.00", "Se 0.28 -3.98 -1.65", "Se 0.28 -3.98 1.65", "Se 3.59 1.75 -1.65", "Se 3.59 1.75 1.65"]}], "lowest_neutral_shapes_of_the_search": [{"method": "r²SCAN+rVV10, roughly, in the small cell", "above_the_lowest_eV": 0.0, "net_spin_μB": 0, "structure": "One Si lies in the sheet's middle plane, in a hollow, with 3 W at 2.29 Å and 6 Se at 2.55 Å."}, {"method": "r²SCAN+rVV10, roughly, in the small cell", "above_the_lowest_eV": 0.27, "net_spin_μB": 0, "structure": "One W lies in the sheet's middle plane, in a hollow, with 1 Si at 2.37 Å, 6 Se at 2.52 (×4) and 2.70 (×2) Å and 4 W at 2.52 (×2) and 3.74 (×2) Å. One Si lies 0.86 Å sideways from a site of W, with 2 Se at 2.24 Å and 3 W at 2.37 and 2.63 (×2) Å. From it, that site's other neighbours are 4 Se at 3.12 Å. Of the host's atoms, these have drawn together: W–W from 3.30 to 2.94 Å."}, {"method": "r²SCAN+rVV10, roughly, in the small cell", "above_the_lowest_eV": 0.28, "net_spin_μB": 0, "structure": "One W lies in the sheet's middle plane, in a hollow, with 1 Si at 2.35 Å, 6 Se at 2.51 (×2), 2.56 (×2) and 2.67 (×2) Å and 4 W at 2.51 (×2) and 3.75 (×2) Å. One Si lies 0.91 Å sideways from a site of W, with 2 Se at 2.26 Å and 4 W at 2.35, 2.51, 2.97 and 3.10 Å. From it, that site's other neighbours are 4 Se at 2.81 (×2) and 3.34 (×2) Å. Of the host's atoms, these have drawn together: W–W from 3.30 to 2.93 Å and W–W from 3.30 to 2.95 Å."}, {"method": "r²SCAN+rVV10, roughly, in the small cell", "above_the_lowest_eV": 0.83, "net_spin_μB": 0, "structure": "One Si lies 0.86 Å from the sheet's middle plane, in a hollow, with 4 Se at 2.22, 2.44, 2.51 and 2.68 Å and 3 W at 2.27, 2.34 and 2.64 Å. Of the host's atoms, these have drawn apart: Se–W from 2.53 to 3.83 Å."}], "the_same_neutral_atoms_as_another_defect": {"lower_by_eV": {"HSE06": 1.31, "r²SCAN+rVV10": 1.48}, "method": "HSE06", "net_spin_μB": 0, "structure": "One Se lies 2.16 Å outwards and 0.10 Å sideways from a site of Se, with 1 Si at 2.11 Å. From it, that site's other neighbours are 3 W at 4.25 and 4.29 (×2) Å. One Si lies 0.17 Å sideways from a site of Se, with 1 Se at 2.11 Å and 3 W at 2.46 and 2.62 (×2) Å."}, "run_times": ["r²SCAN+rVV10 single point in our DFT code (48 atoms): 18 s on 4 vCPUs (AMD EPYC).", "r²SCAN+rVV10 rough relaxations of the search, up to eight in turn, in our DFT code, 18 runs (49 atoms): 90 to 2,069 s each on 4 vCPUs (AMD EPYC, Intel Xeon).", "relaxations with a learned potential, and not DFT (49 atoms): 11 s on one shared H100.", "relaxations with the learned potential PET-MAD, and not DFT (49 atoms): 97 s on 16 vCPUs (AMD EPYC).", "r²SCAN+rVV10 single point in our DFT code, 5 runs (108 to 109 atoms): 36 to 102 s each on 16 vCPUs (AMD EPYC, Intel Xeon).", "r²SCAN+rVV10 relaxation in our DFT code, 16 runs (109 atoms): 55 to 466 s each on 16 vCPUs (AMD EPYC, Intel Xeon).", "HSE06 single point in our DFT code (108 atoms): 14 s on one H200.", "HSE06 relaxation in our DFT code, 8 runs (109 atoms): 12 to 19 s each on one H200.", "HSE06 relaxation in our DFT code (109 atoms): 724 s on 16 vCPUs (Intel Xeon).", "r²SCAN+rVV10 search for a lower electronic state in our DFT code, 5 runs (109 atoms): 211 to 1,018 s each on 16 vCPUs (AMD EPYC, Intel Xeon).", "HSE06 search for a lower electronic state in our DFT code, 4 runs (109 atoms): 37 to 149 s each on one H200.", "screened hybrid single point in our DFT code (108 atoms): 24 s on one H100.", "screened hybrid single point with a search for a lower electronic state in our DFT code, 3 runs (109 atoms): 39 to 100 s each on one H200.", "rev-vdW-DF2 single point in our DFT code (108 atoms): 27 s on 16 vCPUs (AMD EPYC).", "rev-vdW-DF2 relaxation with a search for a lower electronic state in our DFT code, 3 runs (109 atoms): 57 to 239 s each on 16 vCPUs (AMD EPYC, Intel Xeon).", "r²SCAN+rVV10 spin–orbit single point in our DFT code (108 atoms): 14 s on one H100.", "r²SCAN+rVV10 spin–orbit single point with a search for a lower electronic state in our DFT code, 3 runs (109 atoms): 17 to 38 s each on one H200."]}